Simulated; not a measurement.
{"series": "Ions by the loss of CO from Ru(CO)4X, in the gas", "what_changes": "the ligand X", "about": "These values are gathered from the members' own records, and the series may have further members that aren't given here. A pair of members is compared in the methods that have both. The methods disagree on it if two put it in opposite orders, each by more than any stated margin, and it's otherwise too close to tell if one is within that margin. Signs are counted likewise. A percentage is null where the mean size is within the margin. Agreement between methods doesn't show that they're right.", "quantities": [{"quantity": "the threshold at 0 K of dissociative ionisation, in eV", "methods_and_checks": ["A threshold is the least energy that an electron has to bring for the parts at rest, with no barrier or resonance calculated, and a negative one means that the step gives out energy. Single points in PySCF, in a triple-zeta basis with diffuse functions (quadruple zeta for CCSD(T)), on ωB97X-D3(BJ) structures, with a shared spin–orbit shift and, unless the value is vertical, zero-point energy. A member may never have been made. Each ion has the lowest form that any start reached. Other isomers weren't searched for, and may lie lower. The check that follows covers only the members that are marked as within it. On 16 measured thresholds of dissociative ionisation (of halomethanes, three hydrides and three carbonyls), ωB97M-V is off by a mean of 0.25 eV (2.1%), which passes the limit of 3% that was set beforehand, as do its trends."], "members": [{"member": "e⁻ + RuH(CO)4 → RuH(CO)3⁺ + CO + 2 e⁻ (X = H)", "note": "ωB97M-V lies 0.42 eV outside the other functionals' range for this value, so the main value is unsure. In smaller compounds of transition metals where it did so, CCSD(T) usually lay towards the others.", "ωB97M-V": 8.46, "PBE0-D3(BJ)": 8.88, "r²SCAN-D4": 9.09, "B2GP-PLYP-D3(BJ)": 8.91}, {"member": "e⁻ + RuF(CO)4 → RuF(CO)3⁺ + CO + 2 e⁻ (X = F)", "ωB97M-V": 8.9, "PBE0-D3(BJ)": 9.16, "r²SCAN-D4": 9.27, "B2GP-PLYP-D3(BJ)": 9.25}, {"member": "e⁻ + RuCl(CO)4 → RuCl(CO)3⁺ + CO + 2 e⁻ (X = Cl)", "ωB97M-V": 8.95, "PBE0-D3(BJ)": 9.17, "r²SCAN-D4": 9.24, "B2GP-PLYP-D3(BJ)": 9.22}, {"member": "e⁻ + RuBr(CO)4 → RuBr(CO)3⁺ + CO + 2 e⁻ (X = Br)", "ωB97M-V": 8.94, "PBE0-D3(BJ)": 9.15, "r²SCAN-D4": 9.2, "B2GP-PLYP-D3(BJ)": 9.18}, {"member": "e⁻ + RuI(CO)4 → RuI(CO)3⁺ + CO + 2 e⁻ (X = I)", "ωB97M-V": 8.93, "PBE0-D3(BJ)": 9.11, "r²SCAN-D4": 9.14, "B2GP-PLYP-D3(BJ)": 9.1}], "agreement": {"margin": 0.05, "all methods": {"on_each_member's_sign": {"agree": 5, "disagree": 0}, "on_each_pair's_order": {"agree": 3, "disagree": 0, "too_close_to_tell": 7}}, "PBE0-D3(BJ) against ωB97M-V": {"on_each_member's_sign": {"agree": 5, "disagree": 0}, "on_each_pair's_order": {"agree": 4, "disagree": 0, "too_close_to_tell": 6}, "mean_difference": 0.258, "mean_absolute_difference_as_percent_of_the_mean_size": 2.9, "mean_absolute_difference_in_changes_between_members_as_percent_of_their_mean_size": 52.0}, "r²SCAN-D4 against ωB97M-V": {"on_each_member's_sign": {"agree": 5, "disagree": 0}, "on_each_pair's_order": {"agree": 3, "disagree": 0, "too_close_to_tell": 7}, "mean_difference": 0.352, "mean_absolute_difference_as_percent_of_the_mean_size": 4.0, "mean_absolute_difference_in_changes_between_members_as_percent_of_their_mean_size": 93.1}, "B2GP-PLYP-D3(BJ) against ωB97M-V": {"on_each_member's_sign": {"agree": 5, "disagree": 0}, "on_each_pair's_order": {"agree": 4, "disagree": 0, "too_close_to_tell": 6}, "mean_difference": 0.296, "mean_absolute_difference_as_percent_of_the_mean_size": 3.3, "mean_absolute_difference_in_changes_between_members_as_percent_of_their_mean_size": 65.7}}}, {"quantity": "the threshold at 0 K of dissociative attachment, with the electron on what remains, in eV", "methods_and_checks": ["A threshold is the least energy that an electron has to bring for the parts at rest, with no barrier or resonance calculated, and a negative one means that the step gives out energy. Single points in PySCF, in a triple-zeta basis with diffuse functions (quadruple zeta for CCSD(T)), on ωB97X-D3(BJ) structures, with a shared spin–orbit shift and, unless the value is vertical, zero-point energy. A member may never have been made. Each ion has the lowest form that any start reached. Other isomers weren't searched for, and may lie lower. Thresholds of attachment aren't checked against measurements."], "members": [{"member": "e⁻ + RuH(CO)4 → RuH(CO)3⁻ + CO (X = H)", "ωB97M-V": -0.69, "PBE0-D3(BJ)": -0.67, "r²SCAN-D4": -0.75, "B2GP-PLYP-D3(BJ)": -1.05}, {"member": "e⁻ + RuF(CO)4 → RuF(CO)3⁻ + CO (X = F)", "ωB97M-V": -1.58, "PBE0-D3(BJ)": -1.58, "r²SCAN-D4": -1.64, "B2GP-PLYP-D3(BJ)": -2.03}, {"member": "e⁻ + RuCl(CO)4 → RuCl(CO)3⁻ + CO (X = Cl)", "ωB97M-V": -1.67, "PBE0-D3(BJ)": -1.64, "r²SCAN-D4": -1.7, "B2GP-PLYP-D3(BJ)": -2.06}, {"member": "e⁻ + RuBr(CO)4 → RuBr(CO)3⁻ + CO (X = Br)", "ωB97M-V": -1.67, "PBE0-D3(BJ)": -1.62, "r²SCAN-D4": -1.67, "B2GP-PLYP-D3(BJ)": -2.03}, {"member": "e⁻ + RuI(CO)4 → RuI(CO)3⁻ + CO (X = I)", "ωB97M-V": -1.67, "PBE0-D3(BJ)": -1.58, "r²SCAN-D4": -1.63, "B2GP-PLYP-D3(BJ)": -1.97}], "agreement": {"margin": 0.05, "all methods": {"on_each_member's_sign": {"agree": 5, "disagree": 0}, "on_each_pair's_order": {"agree": 4, "disagree": 1, "too_close_to_tell": 5}}, "PBE0-D3(BJ) against ωB97M-V": {"on_each_member's_sign": {"agree": 5, "disagree": 0}, "on_each_pair's_order": {"agree": 5, "disagree": 0, "too_close_to_tell": 5}, "mean_difference": 0.038, "mean_absolute_difference_as_percent_of_the_mean_size": 2.6, "mean_absolute_difference_in_changes_between_members_as_percent_of_their_mean_size": 10.2}, "r²SCAN-D4 against ωB97M-V": {"on_each_member's_sign": {"agree": 5, "disagree": 0}, "on_each_pair's_order": {"agree": 5, "disagree": 0, "too_close_to_tell": 5}, "mean_difference": -0.022, "mean_absolute_difference_as_percent_of_the_mean_size": 2.6, "mean_absolute_difference_in_changes_between_members_as_percent_of_their_mean_size": 12.7}, "B2GP-PLYP-D3(BJ) against ωB97M-V": {"on_each_member's_sign": {"agree": 5, "disagree": 0}, "on_each_pair's_order": {"agree": 4, "disagree": 1, "too_close_to_tell": 5}, "mean_difference": -0.372, "mean_absolute_difference_as_percent_of_the_mean_size": 25.5, "mean_absolute_difference_in_changes_between_members_as_percent_of_their_mean_size": 16.1}}}]}